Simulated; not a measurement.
{"formula": "ScOF", "space_group": "Fddd", "property": "electric field gradients and quadrupole couplings", "method": {"name": "r²SCAN", "program": "dft", "known_error": "In our tests on 74 crystals, 83 quadrupole couplings of various elements lay typically 10% from the measured ones, and within 25% four times in five, though small ones can be far off."}, "notes": ["The gradients are for atoms at rest. Vzz is the tensor's principal value of largest size. A coupling is the size of eQVzz/h, for the isotope's tabulated quadrupole moment Q (Stone, IAEA, INDC(NDS)-0833, 2021).", "The remaining notes are on the crystal's structure and ground state.", "The gap in r²SCAN is typically 20 to 30% too narrow, by our tests."], "caution": "Some of these results are doubtful; see the notes after them.", "structure": {"origin_choice": 2, "cell": {"a": 6.963, "b": 8.041, "c": 9.947}, "sites": [["Sc", "16f", 0.125, 0.4249, 0.125], ["O", "16g", 0.125, 0.125, 0.4907], ["F", "16c", 0, 0, 0]], "relaxed_in": "r²SCAN", "starting_structure": "a calculated one from the Open Quantum Materials Database"}, "values": {"sites": {"Sc": {"Vzz_1e21_V_per_m2": 5.02, "asymmetry": 0.45, "Vzz_axis": "at 48° to its shortest bond (to F)", "isotope": "45Sc", "quadrupole_coupling_size_MHz": 26.7, "highest_NQR_line_MHz": 5.61}, "O": {"Vzz_1e21_V_per_m2": -0.43, "asymmetry": 0.85, "isotope": "17O", "quadrupole_coupling_size_MHz": 0.268, "highest_NQR_line_MHz": 0.073}, "F": {"Vzz_1e21_V_per_m2": 5.6, "asymmetry": 0.13}}}, "ground_state": {"method": "r²SCAN", "program": "dft", "energy_above_hull_meV_per_atom": 35, "magnetic_order": "none"}, "notes_on_the_results": {"notes": ["Where the asymmetry is near 1, Vzz's sign and axis say little.", "The remaining notes are on the crystal's structure and ground state.", "The crystal lies 35 meV per atom above another structure of this formula, one from the Materials Project in space group P2_1/c."]}, "run_times": {"this_property": ["r²SCAN single point with electric field gradients (12 atoms, 288 k-points): 6 s on 4 vCPUs (AMD EPYC)."]}}